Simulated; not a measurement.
{"formula": "Rb6SrBr8", "space_group": "R-3", "property": "relaxed structure and formation energy", "method": {"name": "r²SCAN+rVV10", "program": "dft"}, "notes": ["A learned potential took the relaxation's first steps, and DFT finished it. No distortion of lower symmetry was looked for, except any that an order of spins or orbitals brings, so the crystal may be unstable against one.", "The hull is built from a list of measured and predicted phases of these elements, in the same method. Most of those were relaxed by a learned potential and then loosely by DFT, which in a few left the potential's cell as it was.", "A label such as Br1 counts that element's sites, in the structure's order.", "The formation energy is relative to bcc Rb, fcc Sr (ferromagnetic in r²SCAN+rVV10, unlike the real metal; the moments lower that metal by about 8 meV per Sr atom) and solid Br₂.", "Our list of phases has no other structure of this formula, so none was compared.", "The gap of a halide in r²SCAN+rVV10 is typically 25 to 35% too narrow, by our tests."], "values": {"formation_energy_eV_per_atom": -2.056, "energy_above_hull_meV_per_atom": 26, "cohesive_energy_eV_per_atom": 3.31, "band_gap_eV": 4.69, "gap_is_direct": true, "least_direct_gap_eV": 4.69, "density_g_per_cm3": 3.58, "volume_Å3_per_atom": 38.36, "magnetic_order": "none", "dimensions_of_bonding": 3, "is_polar": false, "nearest_neighbours_Å": {"Sr–Br": 3.03, "Rb–Br": 3.41}, "neighbours": {"Rb": "7 Br at 3.41 to 3.62 Å", "Sr": "6 Br at 3.03 Å [SrBr₆ octahedron]", "Br1": "6 Rb (3 at 3.42 and 3 at 3.49 Å)", "Br2": "1 Sr at 3.03 Å and 5 Rb at 3.41 to 3.62 Å"}, "shortest_distances_of_other_pairs_Å": {"Rb–Rb": 3.8}, "lowest_mixture_of_other_formulas": [{"formula": "RbBr", "space_group": "Pm-3m", "share_of_atoms": 0.733, "formation_energy_eV_per_atom": -1.985, "structure_is_from": "the Materials Project"}, {"formula": "RbSr2Br5", "space_group": "P2_1/c", "share_of_atoms": 0.267, "formation_energy_eV_per_atom": -2.347, "structure_is_from": "the Materials Project"}], "energy_above_that_mixture_meV_per_atom": 26}, "structure": {"cell": {"a": 9.983, "c": 20}, "sites": [["Rb", "18f", 0.0155, 0.4056, 0.9201], ["Sr", "3a", 0, 0, 0], ["Br", "6c", 0, 0, 0.3415], ["Br", "18f", 0.0083, 0.2548, 0.0855]], "relaxed_in": "r²SCAN+rVV10", "before_relaxation": {"source": "a calculated one from the Alexandria database", "space_group": "R-3", "cell": {"a": 10.212, "c": 20.584}, "sites": [["Rb", "18f", 0.0186, 0.4058, 0.9194], ["Sr", "3a", 0, 0, 0], ["Br", "6c", 0, 0, 0.3402], ["Br", "18f", 0.0112, 0.2528, 0.0848]]}}, "notes_on_the_results": {"notes": ["The RbBr in the mixture lies 3 meV per atom below its usual form, which is in space group Fm-3m (COD 9009737).", "No moments survive from a start with parallel spins.", "The band gap is direct, at Γ. The valence bands are as high at a point near k = (0.2, 0, 0.2), to within 0.01 eV. Here k is in the reciprocal axes of the conventional cell."], "on_the_method": {"known_error": "On compounds with a large volume per atom in our tests, it missed measured formation enthalpies by 0.06 eV per atom and volumes by 1.7% on average. Its competing phases and elements may have used any of our builds. Put on one zero, their energies agreed within 0.13 meV per atom in nine of ten, but about one magnetic run in fifty ended in another state."}}, "run_times": {"relaxation_and_ground_state": ["The learned potential PET-MAD, first guess at the structure, which DFT may not use (15 atoms): 10 s on 4 vCPUs (AMD EPYC).", "r²SCAN+rVV10 single point (15 atoms, 3×3×3 k-mesh, spin-polarised): 7 s on 16 vCPUs (Intel Xeon).", "r²SCAN+rVV10 relaxation, 2 runs (15 atoms): 9 s (3×3×3 k-mesh, 5 steps) and 13 s (81 k-points, 2 steps) on 16 vCPUs (Intel Xeon).", "r²SCAN+rVV10 single point with band energies, 2 runs (15 atoms, 3×3×3 k-mesh): 11 s (bands at 18 k-points) and 13 s (bands at 44 k-points) on 16 vCPUs (Intel Xeon).", "Together these used 15 vCPU-minutes."]}}